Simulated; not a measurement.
{"formula": "Hf4Ga3", "space_group": "P6/mmm", "property": "plasma frequency and Fermi velocity", "method": {"name": "r²SCAN", "program": "The DFT code and BoltzTraP2 26.3.1", "known_error": "In our tests on 28 metals, its plasma frequencies missed the measured ones by 13% in the median and were mostly too high, most of all in the magnets Fe and FeSn, at 1.7 and 2.6 times the measured."}, "notes": ["BoltzTraP2 interpolated the bands from 140 irreducible k-points. The sums over the Fermi surface are at 300 K, without spin–orbit coupling. The plasma frequency is Drude's, unscreened. All electrons are taken to have one mean free path λ, which isn't calculated. Correlations that make electrons heavier are left out."], "structure": {"cell": {"a": 5.296, "c": 5.317}, "sites": [["Hf", "2c", "1/3", "2/3", 0], ["Hf", "2e", 0, 0, 0.2418], ["Ga", "3g", 0.5, 0, 0.5]], "relaxed_in": "r²SCAN", "starting_structure": "a calculated one from the Alexandria database"}, "values": {"plasma_frequency_eV": 3.87, "rms_fermi_velocity_1e5_m_per_s": 6.23, "resistivity_times_mean_free_path_1e-16_ohm_m2": 21.6, "lowest_plasma_frequency_eV": 3.0, "highest_plasma_frequency_eV": 5.2, "resistivity_times_mean_free_path_along_best_axis_1e-16_ohm_m2": 11.8, "resistivity_times_mean_free_path_along_worst_axis_1e-16_ohm_m2": 36.8}, "ground_state": {"method": "r²SCAN", "program": "dft", "energy_above_hull_meV_per_atom": 57, "magnetic_order": "none"}, "notes_on_the_results": {"notes": ["The plasma frequency is 3.00 eV in the ab plane and 5.20 along c, with a root mean square of 3.87. On their own k-mesh, these sums have 0.27 states per eV and atom at the Fermi level.", "The resistivity times λ is 36.8 × 10⁻¹⁶ Ω m² in the ab plane and 11.8 along c, with a harmonic mean of 21.6."]}, "run_times": {"this_property": ["r²SCAN single point with band energies, 2 runs (7 atoms, 8×8×8 k-mesh): 17 s (bands at 60 k-points) and 24 s (bands at 140 k-points) on 4 vCPUs (AMD EPYC).", "r²SCAN single point with band energies (7 atoms, 8×8×8 k-mesh, bands at 320 k-points): 12 s on 16 vCPUs (AMD EPYC).", "BoltzTraP2, band interpolation and Boltzmann transport, 2 runs (7 atoms, 5 bands): 8 s (140 irreducible k-points) and 9 s (60 irreducible k-points) on 4 vCPUs (AMD EPYC).", "Together these used 7.1 vCPU-minutes."]}}